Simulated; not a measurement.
{"formula": "Na2MoTe4O12", "space_group": "C2/c", "property": "band gap", "method": {"name": "HSE06, without phonons or spin–orbit coupling, but for the values that name the coupling", "program": "dft", "known_error": "In our tests on 25 oxides of early transition metals to which it gave 2 to 4 eV, HSE06 missed the measured gap, mostly an edge of absorption, by 0.4 eV on average, and was usually too wide."}, "notes": ["HSE06's band edges were sought on its k-mesh, at points where the ground state's bands lie at or near their edges, and where its own levels pointed to a narrower gap. So a place that symmetry doesn't fix is usually taken from those bands, and is only rough.", "The change that spin–orbit coupling makes to the gap is from HSE06 made self-consistent with it.", "Coordinates of k are in the reciprocal axes of the conventional cell."], "values": {"band_gap_eV": 3.69, "gap_type": "indirect", "valence_top_at": "near k = (0.06, 0, 0.25)", "conduction_bottom_at": "Γ", "least_direct_gap_eV": 3.73, "least_direct_gap_at": "near k = (0, 0, 0.11)", "band_gap_with_spin_orbit_eV": 3.67, "least_direct_gap_with_spin_orbit_eV": 3.72}, "structure": {"cell": {"a": 17.352, "b": 5.812, "c": 11.321, "beta": 104.97}, "sites": [["Na", "8f", 0.21, 0.2315, 0.2629], ["Mo", "4e", 0, 0.3359, 0.25], ["Te", "8f", 0.0958, 0.2229, 0.5952], ["Te", "8f", 0.1559, 0.3227, 0.9332], ["O", "8f", 0.0128, 0.3763, 0.6347], ["O", "8f", 0.0244, 0.1498, 0.1449], ["O", "8f", 0.1097, 0.3997, 0.3387], ["O", "8f", 0.1598, 0.1522, 0.7514], ["O", "8f", 0.1624, 0.4921, 0.5889], ["O", "8f", 0.2428, 0.0753, 0.073]], "relaxed_in": "r²SCAN", "starting_structure": "a measured one from the Crystallography Open Database"}, "ground_state": {"method": "r²SCAN", "program": "dft", "energy_above_hull_meV_per_atom": 0, "band_gap_eV": 2.83, "band_gap_with_spin_orbit_eV": 2.81, "magnetic_order": "none"}, "notes_on_the_results": {"notes": ["At their nearest, the two edges' k-points lie 0.15 Å⁻¹ apart."]}, "run_times": {"this_property": ["HSE06 single point with band energies (38 atoms, 25 k-points, bands at 8 k-points): 53 s on 32 vCPUs (AMD EPYC).", "HSE06 single point with band energies (38 atoms, 9 k-points, bands at 2 k-points): 25 s on 16 vCPUs (AMD EPYC).", "HSE06+SOC single point with band energies (38 atoms, 9 k-points, bands at 2 k-points): 2.1 min on 32 vCPUs (AMD EPYC).", "Together these used 1.7 vCPU-hours."]}}